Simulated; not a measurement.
{"formula": "Rb2H2Se", "space_group": "C2/c", "property": "Bader charges", "method": {"name": "r²SCAN+rVV10, with Bader's analysis of the density", "program": "our DFT code", "known_error": "In our tests on over 100 crystals, our DFT code's and VASP's mean charges of an element differed by 0.01 e in the median, and by about 0.3 e at most, in perchlorates, where our DFT code's match a calculation with all the electrons."}, "notes": ["A Bader charge is not an oxidation state: in a salt it's usually smaller, and in an alloy it also counts how the atoms share the space.", "Our own script averages the atoms' charges, and gives any maximum of the density on a bond between two like atoms of a non-metal or metalloid to those atoms.", "The remaining notes are on the crystal's structure and ground state.", "The gap in r²SCAN+rVV10 is typically 20 to 30% too narrow, by our tests."], "structure": {"cell": {"a": 9.917, "b": 5.6, "c": 9.742, "beta": 111.01}, "sites": [["Rb", "8f", 0.127, 0.2312, 0.1276], ["H", "8f", 0.2223, 0.2972, 0.482], ["Se", "4e", 0, 0.7254, 0.25]], "relaxed_in": "r²SCAN+rVV10", "starting_structure": "a calculated one from the Alexandria database"}, "values": {"mean_charges_e": {"Rb": 0.77, "H": -0.03, "Se": -1.49}, "mean_basin_volumes_Å3": {"Rb": 29.3, "H": 9.5, "Se": 48.6}}, "ground_state": {"method": "r²SCAN+rVV10", "program": "our DFT code", "energy_above_hull_meV_per_atom": 0, "magnetic_order": "none"}, "run_times": {"this_property": ["Our DFT code, r²SCAN+rVV10 single point with Bader charges (10 atoms, 192 k-points): 6 s on 16 vCPUs (AMD EPYC)."]}}